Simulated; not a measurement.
{"formula": "BaCaAl4O8", "space_group": "Imm2", "property": "Pockels effect", "method": {"name": "r²SCAN perturbation theory for χ⁽²⁾, the Raman tensors, the Born charges and the vibrations at Γ, in a clamped cell at 0 K and at low optical frequency", "program": "The DFT code for χ⁽²⁾, the Raman tensors and the refractive indices for the vibrations, the Born charges and the clamped permittivity for the crystal's structure, with our own scripts for combining those by Veithen, Gonze and Ghosez's formula", "known_error": "In our tests on ten bulk crystals with gaps over 1.5 eV in r²SCAN, a main entry was typically 16% from the measured one and 0.6 to 1.3 times it, but three or four times off against films of AlN and GaN, and other entries were rougher."}, "notes": ["r is in Voigt's notation, with x, y and z along a, b and c. Symmetry gives the entries that aren't listed, and all change sign in the inverted crystal.", "Each largest value is over all polarisations of the light and directions of the field. The field's sense, which isn't given, is the one that makes r positive, and its parts' signs follow that.", "A field E changes the refractive index n by −n³rE/2.", "The remaining notes are on the crystal's structure and ground state.", "The gap in r²SCAN is typically 20 to 30% too narrow, by our tests."], "values": {"largest_r_pm_per_V": 1.01, "largest_n3r_pm_per_V": 5.01, "largest_n3r_over_the_permittivity_along_the_field_pm_per_V": 0.48, "of_the_largest_r": {"light_polarised": "at θ = 47° from z and φ = 0° from x", "field": "at θ = 66° from z and φ = 0° from x", "electrons_part_pm_per_V": 0.18, "ions_part_pm_per_V": 0.83, "clamped_permittivity_along_the_field": 10.4, "vibrations_that_give_most": [{"frequency_cm-1": 113, "part_pm_per_V": 0.42, "kinetic_energy": "62% on Ba, 24% on O and 14% on Al"}, {"frequency_cm-1": 155, "part_pm_per_V": 0.38, "kinetic_energy": "60% on Ca and 34% on O"}, {"frequency_cm-1": 167, "part_pm_per_V": 0.2, "kinetic_energy": "64% on O and 30% on Ca"}]}, "r_pm_per_V": {"r51": -0.92, "r13": -0.52, "r42": -0.47, "r33": -0.29, "r23": -0.23}, "electrons_parts_pm_per_V": {"r51": -0.2, "r13": -0.2, "r42": -0.22, "r33": 0.25, "r23": -0.22}, "ions_parts_pm_per_V": {"r51": -0.72, "r13": -0.32, "r42": -0.25, "r33": -0.54, "r23": -0.01}, "refractive_indices_for_light_polarised": {"along a": 1.705, "along b": 1.722, "along c": 1.706}}, "structure": {"cell": {"a": 8.147, "b": 9.03, "c": 5}, "sites": [["Ba", "2a", 0, 0, 0], ["Ca", "2b", 0, 0.5, 0.4321], ["Al", "8e", 0.2047, 0.333, 0.9572], ["O", "4c", 0.2046, 0, 0.5592], ["O", "4d", 0, 0.3304, 0.0639], ["O", "8e", 0.2077, 0.3253, 0.6048]], "relaxed_in": "r²SCAN", "starting_structure": "a calculated one, made by putting other elements into a structure from the Materials Project or the Crystallography Open Database and relaxing it with the learned potential PET-OMat"}, "ground_state": {"method": "r²SCAN", "program": "dft", "energy_above_hull_meV_per_atom": 0, "magnetic_order": "none"}, "notes_on_the_results": {"notes": ["The electrons' response keeps r²SCAN's own gap, which is about 5.4 eV on its k-mesh, though a mesh can miss the band edges. The cell is clamped, as above its acoustic resonances, so the part that a piezoelectric strain adds is left out.", "The product n³r is largest for about the same light and field as r.", "The ratio of n³r to the clamped permittivity along the field is largest for about the same light and field as r.", "The structure was relaxed with older ones. The vibrations and the Born charges have the older ones too."]}, "run_times": {"this_property": ["r²SCAN DFPT Γ-point phonons, permittivity and Born charges with their ground state (14 atoms, 45 k-points, further k-points of its own for the field's response): 22 s on 16 vCPUs (AMD EPYC).", "r²SCAN DFPT Raman tensors and χ⁽²⁾ with their ground state (14 atoms, 3×3×3 k-mesh, further k-points of its own for the field's response): 37 s on 16 vCPUs (Intel Xeon).", "Together these used 16 vCPU-minutes."]}}